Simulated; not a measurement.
{"formula": "Y2Te3", "space_group": "P2_1/m", "property": "relaxed structure and formation energy", "method": {"name": "r²SCAN+rVV10", "program": "dft"}, "notes": ["A learned potential took the relaxation's first steps, and DFT finished it. No distortion of lower symmetry was looked for, except any that an order of spins or orbitals brings, so the crystal may be unstable against one.", "The values with spin–orbit coupling rest on a further run, with no atom moved. All the others leave it out.", "The hull is built from a list of measured and predicted phases of these elements, in the same method. Most of those were relaxed by a learned potential and then loosely by DFT, which in a few left the potential's cell as it was.", "In our tests the cohesive energies of 22 transition metals missed by 0.4 eV per atom on average, and a compound carries its elements' errors in proportion.", "A label such as Y1 counts that element's sites, in the structure's order.", "The formation energy is relative to hcp Y (ferromagnetic in r²SCAN+rVV10, unlike the real metal; the moments lower that metal by about 40 meV per Y atom) and trigonal Te.", "Without spin–orbit coupling, a narrow gap in r²SCAN+rVV10 of a compound of Sb, Te, Hg or Tl can be too wide as well as too narrow.", "With spin–orbit coupling a gap in r²SCAN+rVV10 is usually too narrow, so it needn't be nearer the real one than the gap without."], "values": {"formation_energy_eV_per_atom": -1.639, "energy_above_hull_meV_per_atom": 46, "cohesive_energy_eV_per_atom": 4.88, "band_gap_eV": 1.08, "gap_is_direct": true, "least_direct_gap_eV": 1.08, "density_g_per_cm3": 5.31, "volume_Å3_per_atom": 35.09, "magnetic_order": "none", "formation_energy_with_spin_orbit_eV_per_atom": -1.63, "band_gap_with_spin_orbit_eV": 0.84, "least_direct_gap_with_spin_orbit_eV": 0.84, "dimensions_of_bonding": 3, "is_polar": false, "nearest_neighbours_Å": {"Y–Te": 2.97}, "neighbours": {"Y1": "6 Te at 2.97 to 3.24 Å [YTe₆ octahedron, angles 83 to 95°]", "Y2": "6 Te at 3.02 to 3.15 Å [YTe₆ octahedron, angles 85 to 95°]", "Te1": "4 Y (2 at 3.02, 1 at 3.09 and 1 at 3.15 Å)", "Te2": "3 Y (2 at 2.97 and 1 at 3.00 Å)", "Te3": "5 Y (1 at 3.08, 2 at 3.15 and 2 at 3.24 Å)"}, "shortest_distances_of_other_pairs_Å": {"Y–Y": 3.99}, "lowest_mixture_of_other_formulas": [{"formula": "Y5Te7", "space_group": "C2/m", "share_of_atoms": 0.8, "formation_energy_eV_per_atom": -1.649, "structure_is_by_analogy": true}, {"formula": "YTe2", "space_group": "Immm", "share_of_atoms": 0.2, "formation_energy_eV_per_atom": -1.395, "structure_is_from": "Alexandria"}], "energy_above_that_mixture_meV_per_atom": -40}, "structure": {"cell": {"a": 7.549, "b": 4.354, "c": 10.895, "beta": 101.52}, "sites": [["Y", "2e", 0.1409, 0.25, 0.1435], ["Y", "2e", 0.2679, 0.25, 0.5167], ["Te", "2e", 0.5211, 0.25, 0.3263], ["Te", "2e", 0.7515, 0.25, 0.0123], ["Te", "2e", 0.9533, 0.25, 0.6589]], "relaxed_in": "r²SCAN+rVV10", "before_relaxation": {"source": "a calculated one from the Alexandria database", "space_group": "P2_1/m", "cell": {"a": 7.633, "b": 4.377, "c": 11.049, "beta": 102.14}, "sites": [["Y", "2e", 0.1357, 0.25, 0.1454], ["Y", "2e", 0.2685, 0.25, 0.5156], ["Te", "2e", 0.5184, 0.25, 0.3279], ["Te", "2e", 0.752, 0.25, 0.0061], ["Te", "2e", 0.9562, 0.25, 0.6579]]}}, "notes_on_the_results": {"notes": ["Through its 6 Te, Y1 shares a face with 1 Y, edges with 4 Y, and corners with 6 Y (Y–Te–Y 129 to 135°). Through its 6 Te, Y2 shares a face with 1 Y, edges with 6 Y, and corners with 6 Y (Y–Te–Y 129 to 135°).", "The crystal lies 46 meV per atom above another structure of this formula, one from the Materials Project in space group Fddd. That structure has a formation energy of −1.685 eV per atom and 34.6 Å³ per atom, and is listed with 20 atoms in its primitive cell. On its own mesh of k-points, that structure's gap is 0.9 eV in r²SCAN+rVV10 (a full calculation, which looks between those k-points, may find it up to 1 eV narrower, or closed). The Materials Project or the COD lists a sample in that space group.", "No moments survive from a start with parallel spins.", "The band gap is direct, at Γ."], "on_the_method": {"known_error": "On compounds with a large volume per atom in our tests, it missed measured formation enthalpies by 0.06 eV per atom and volumes by 1.7% on average. Its competing phases and elements may have used any of our builds. Put on one zero, their energies agreed within 0.13 meV per atom in nine of ten, but about one magnetic run in fifty ended in another state."}}, "run_times": {"relaxation_and_ground_state": ["The learned potential PET-MAD, first guess at the structure, which DFT may not use (10 atoms): 14 s on 4 vCPUs (Intel Xeon).", "r²SCAN+rVV10 single point, 2 runs (10 atoms): 4 s (18 k-points) and 11 s (30 k-points, spin-polarised) on 4 vCPUs (AMD EPYC).", "r²SCAN+rVV10 relaxation, 2 runs (10 atoms): 9 s (30 k-points, 7 steps) and 11 s (120 k-points, 5 steps) on 16 vCPUs (AMD EPYC).", "r²SCAN+rVV10 single point with band energies (10 atoms, 30 k-points, bands at 84 k-points): 8 s on 16 vCPUs (AMD EPYC).", "r²SCAN+rVV10 single point with band energies, 2 runs (10 atoms, 30 k-points): 7 s (bands at 8 k-points) and 9 s (bands at 27 k-points) on 4 vCPUs (AMD EPYC).", "r²SCAN+rVV10+SOC single point with band energies, 2 runs (10 atoms, 18 k-points): 9 s (bands at 13 k-points) and 19 s (with a search for the band edges over many further k-points) on 16 vCPUs.", "Together these used 18 vCPU-minutes."]}}